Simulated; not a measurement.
{"formula": "Zn3V2Si4O14", "space_group": "C2/c", "property": "effective masses", "method": {"name": "r²SCAN+U without spin–orbit coupling or phonons, as the bare bands' conductivity masses, averaged over each edge's carriers at 300 K", "program": "The DFT code and BoltzTraP2 26.3.1"}, "notes": ["A carrier's mass is the harmonic mean over directions.", "The distance to the next band is the least at one k-point, among the states within 0.1 eV of the edge.", "A density-of-states mass is that of one band with both spins which would hold as many carriers.", "The moments are held in their order, which a real crystal may have lost at 300 K. Another order, even of nearly the same energy, can halve or double a heavy mass.", "Values are capped at 50 mₑ. A heavier mass is only rough, and the interpolation's noise can make it far too light.", "These masses can depend strongly on the U, and with the same U two codes differed by a quarter in one of our tests. Real carriers in such a crystal may hop as small polarons, which are left out.", "Coordinates of k are in the reciprocal axes of the conventional cell.", "The remaining notes are on the crystal's structure and ground state.", "In our tests on oxides, the gap in r²SCAN with a U missed measured ones by 0.5 eV on average, and was about as often too wide as too narrow.", "r²SCAN+U can choose the wrong magnetic order, or give one to a crystal that really has none."], "caution": "Some of these results are doubtful; see the notes after them.", "structure": {"cell": {"a": 16.22, "b": 7.682, "c": 9.774, "beta": 122.08}, "sites": [["Zn", "4e", 0, 0.3992, 0.25], ["Zn", "8f", 0.1693, 0.1151, 0.3995], ["V", "4a", 0, 0, 0], ["V", "4e", 0, 0.8043, 0.25], ["Si", "8f", 0.1201, 0.3555, 0.0992], ["Si", "8f", 0.1822, 0.29, 0.7077], ["O", "8f", 0.0525, 0.4076, 0.9114], ["O", "8f", 0.0653, 0.2267, 0.164], ["O", "8f", 0.0822, 0.0369, 0.9163], ["O", "8f", 0.0963, 0.1576, 0.6737], ["O", "8f", 0.1526, 0.4855, 0.73], ["O", "8f", 0.2044, 0.3033, 0.565], ["O", "8f", 0.2199, 0.2711, 0.1275]], "relaxed_in": "r²SCAN+U (U = 1 eV on V)", "starting_structure": "a calculated one from the Materials Project"}, "values": {"electron_mass_mₑ": "over 50", "electron_masses_by_direction_mₑ": {"along b": "over 50", "at 16° from a": "over 50", "at 16° from the normal to the ab plane": "over 50"}, "electron_density_of_states_mass_mₑ": 17, "effective_density_of_conduction_states_at_300_K_per_cm3": 1.7e+21, "conduction_bottom_at": "Γ", "distance_to_the_next_conduction_band_of_its_spin_eV": 0.0, "distance_to_the_conduction_bottom_of_the_other_spin_eV": 0.25, "hole_mass_mₑ": 7.0, "hole_masses_by_direction_mₑ": {"along c": 2.4, "normal to the bc plane": "over 50", "along b": "over 50"}, "hole_density_of_states_mass_mₑ": 7.0, "effective_density_of_valence_states_at_300_K_per_cm3": 4.7e+20, "valence_top_at": "zone-boundary point k = (1, 0, 0)", "distance_to_the_next_valence_band_of_its_spin_eV": 0.07, "distance_to_the_valence_top_of_the_other_spin_eV": 2.21}, "ground_state": {"method": "r²SCAN+U", "program": "dft", "energy_above_hull_meV_per_atom": 90, "magnetic_order": "ferromagnetic", "kind_of_order_is_decided_in_this_method": false}, "notes_on_the_results": {"notes": ["Electrons, whose edge lies at Γ: 89 mₑ along b, 110 at 16° from a and 280 at 16° from the normal to the ab plane, with a harmonic mean of 130. Their density-of-states mass, that of one band with both spins which would hold as many carriers as all their valleys do, is 16.6 mₑ. At the edge's own wavevector, the next band of its spin lies 0.02 eV higher. Among the states within 0.1 eV of the edge, that vertical distance falls to zero. The other spin's edge lies about 0.25 eV higher.", "Holes, whose edge lies at the zone-boundary point k = (1, 0, 0): 2.38 mₑ along c, 190 normal to the bc plane and 450 along b, with a harmonic mean of 7.01. Their density-of-states mass, that of one band with both spins which would hold as many carriers as all their valleys do, is 7.01 mₑ. At the edge's own wavevector, the next band of its spin lies 0.21 eV lower. Among the states within 0.1 eV of the edge, that vertical distance falls to about 0.07 eV. The other spin's edge lies about 2.21 eV lower.", "HSE06 puts the conduction bottom in the other spin, so the electrons' masses may differ from these.", "The gap of these bands, 1.54 eV, is well under HSE06's, 3.03, but HSE06 can overstate the gaps of such compounds, so either may be the nearer.", "The remaining notes are on the crystal's structure and ground state.", "The magnetic order is undecided, since the lowest states are too close to rank with confidence."], "on_the_method": {"known_error": "We have no test on magnets or on bands as narrow as its electrons' and holes', whose masses depend strongly on the functional and the U, and whose real carriers often hop as small polarons."}}, "run_times": {"this_property": ["r²SCAN+U single point with band energies, 6 runs (46 atoms, 128 k-points, spin-polarised): from 48 s (bands at 36 k-points) to 2.8 min (bands at 320 k-points) on 16 vCPUs, summing to 12 min.", "BoltzTraP2, band interpolation and Boltzmann transport (46 atoms, 11 bands, 446 irreducible k-points): 6 s on 4 vCPUs (AMD EPYC).", "Together these used 3.3 vCPU-hours."]}}